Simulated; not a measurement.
{"material": "amorphous Mg₀.₈Si₀.₂O₁.₂ on 4H-SiC", "family": "amorphous insulators on GaN and silicon carbide", "design": {"channel": "4H-SiC", "host": "Mg", "guest": "Si", "share": 0.2, "nitrogen": 0}, "what": "one cell of amorphous Mg₀.₈Si₀.₂O₁.₂", "formula": "Mg48O72Si12", "method": "Quenched from the melt with the learned potential PET-MAD, which also gave the vibrations, and relaxed with its cell in r²SCAN (our DFT code). The gap with vibrations is from one snapshot, so its difference from the gap at rest is noisy. A gap is at Γ. It passes over one filled level for every 20 anions, and up to as many empty ones that are spread over fewer than ten atoms. The optical permittivity is from r²SCAN in VASP.", "check_against_measurements": {"summary": "Barriers for holes were compared with 18 photoemission values from three groups, mostly of simple oxides on GaN. A change of insulator within one group's values was 0.63 eV off, against 1.03 eV for predicting no change, but among the metal oxides alone it was hardly better than predicting no change. Barriers for electrons failed the same check (1.6 eV off, no better than no change), and oxynitrides, the interface's own dipole and the other properties are unchecked.", "properties": {"barrier for holes": {"bar": "missed, with an error in a change of 0.63 eV, where 0.5 was allowed and predicting no change gives 1.03", "least_change_taken_as_resolved": "0.65 eV"}}, "failed": {"barrier for electrons": "an error in a change of 1.63 eV, against a bar of 0.50 and 1.60 for predicting no change"}}, "known_limit": "Against 12 measured cases on GaN and SiC, ten of this method's conduction edges were within about 0.8 eV, as often high as low. MgO's was about 3 eV too low, and that of an oxide of Al and Ti 1.5 eV too high. So a change in the barrier for electrons between insulators was no better than predicting none.", "caveats": ["By our own rule, a cell is partly crystallised if its cations' strongest Bragg peak is over half a perfect crystal's. Glassy ones have 0.15 to 0.4 of it, and some lie between.", "The hybrid's gaps of these glasses can miss those of real films by about 2 eV either way. Silica's is 9.9 eV against a measured 8.9 (Afanas'ev and Stesmans, 2000), and MgO's barriers on GaN are 2.3 eV for holes and 0.1 for electrons, against a measured 1.2 and 2.8 (Supardan and colleagues, 2019)."], "quench_ps": 14.4, "partly_crystallised": false, "density_g_cm3": 2.842, "optical_permittivity_zz": 2.682, "gap_ev": {"r2scan": 3.921, "hse06": 4.93, "dielectric_dependent_pbe0": 6.843, "dielectric_dependent_pbe0_with_vibrations": 6.678}, "cations": {"Mg": {"anions_around": 4.688, "median_bond_angstrom": 2.029}, "Si": {"anions_around": 4.0, "median_bond_angstrom": 1.632}}, "largest_force_left_ev_angstrom": 0.017, "structure_from_learned_potential": {"lattice_angstrom": [[11.581, 0.0, 0.0], [0.0, 11.581, 0.0], [0.0, 0.0, 11.581]], "sites_fractional": [["Mg", 0.8349, 0.1946, 0.5763], ["Mg", 0.1452, 0.5188, 0.333], ["O", 0.0626, 0.2362, 0.0894], ["O", 0.0375, 0.9089, 0.4036], ["O", 0.2953, 0.5255, 0.8796], ["O", 0.4994, 0.075, 0.6507], ["Si", 0.0886, 0.2054, 0.586], ["Mg", 0.257, 0.5574, 0.0527], ["Mg", 0.0256, 0.6476, 0.1094], ["O", 0.2442, 0.7597, 0.5857], ["O", 0.4917, 0.6487, 0.9706], ["Mg", 0.2589, 0.7525, 0.4163], ["O", 0.8488, 0.834, 0.6451], ["Mg", 0.9599, 0.8396, 0.7745], ["O", 0.0072, 0.4177, 0.3277], ["O", 0.2828, 0.4945, 0.4353], ["Mg", 0.9098, 0.8602, 0.0776], ["O", 0.9498, 0.0931, 0.2879], ["Mg", 0.4742, 0.7709, 0.2686], ["O", 0.268, 0.9633, 0.1042], ["O", 0.669, 0.0216, 0.8382], ["O", 0.7535, 0.5377, 0.0207], ["O", 0.059, 0.0987, 0.495], ["Mg", 0.4885, 0.408, 0.6964], ["O", 0.3842, 0.9651, 0.457], ["O", 0.8957, 0.7223, 0.1815], ["O", 0.568, 0.5037, 0.8021], ["Mg", 0.9968, 0.7637, 0.322], ["Mg", 0.6699, 0.9889, 0.1846], ["O", 0.0876, 0.8195, 0.1677], ["Si", 0.7589, 0.4054, 0.0707], ["Si", 0.9593, 0.0682, 0.9105], ["Mg", 0.4976, 0.0192, 0.8181], ["O", 0.7332, 0.1448, 0.1966], ["O", 0.2481, 0.7692, 0.8058], ["Mg", 0.8618, 0.6474, 0.9269], ["Si", 0.349, 0.3293, 0.1662], ["Mg", 0.7162, 0.4619, 0.8542], ["Mg", 0.7525, 0.7737, 0.253], ["Si", 0.0542, 0.0409, 0.3605], ["O", 0.8357, 0.2736, 0.4315], ["O", 0.0973, 0.911, 0.6898], ["Mg", 0.3291, 0.9839, 0.2993], ["Mg", 0.7717, 0.9885, 0.7028], ["O", 0.3811, 0.4475, 0.0988], ["Mg", 0.047, 0.2721, 0.9265], ["Mg", 0.1727, 0.1114, 0.0776], ["Mg", 0.5733, 0.6701, 0.8186], ["O", 0.4697, 0.3153, 0.9022], ["Mg", 0.3803, 0.7668, 0.9232], ["O", 0.2534, 0.7359, 0.0385], ["Mg", 0.0625, 0.3818, 0.1723], ["O", 0.6072, 0.1366, 0.4574], ["O", 0.8784, 0.3618, 0.1297], ["Mg", 0.277, 0.3685, 0.5538], ["O", 0.7043, 0.1802, 0.6804], ["O", 0.8408, 0.732, 0.4068], ["O", 0.0184, 0.679, 0.7284], ["O", 0.1797, 0.0773, 0.3031], ["O", 0.4752, 0.7462, 0.7033], ["O", 0.1127, 0.6691, 0.4069], ["Mg", 0.56, 0.9761, 0.4042], ["O", 0.425, 0.679, 0.4105], ["Mg", 0.7888, 0.1072, 0.365], ["Mg", 0.5617, 0.6902, 0.5613], ["Mg", 0.3348, 0.6443, 0.6853], ["Mg", 0.8407, 0.3794, 0.299], ["Mg", 0.439, 0.9853, 0.0695], ["O", 0.4438, 0.5443, 0.5853], ["O", 0.9123, 0.999, 0.8005], ["Si", 0.5895, 0.1715, 0.5958], ["Mg", 0.6194, 0.5222, 0.2757], ["O", 0.1259, 0.313, 0.502], ["O", 0.4877, 0.8956, 0.9379], ["O", 0.7246, 0.8626, 0.091], ["O", 0.3161, 0.9547, 0.6957], ["O", 0.3413, 0.2331, 0.4657], ["Si", 0.2218, 0.8495, 0.6918], ["Mg", 0.2224, 0.0715, 0.7928], ["O", 0.9672, 0.7913, 0.9355], ["O", 0.1377, 0.5404, 0.1664], ["O", 0.1981, 0.1599, 0.6565], ["Si", 0.234, 0.4442, 0.7809], ["Mg", 0.2085, 0.2377, 0.3654], ["Mg", 0.3397, 0.0964, 0.5654], ["Si", 0.4131, 0.5415, 0.4462], ["O", 0.3157, 0.2296, 0.0614], ["O", 0.8457, 0.5345, 0.7909], ["O", 0.3263, 0.3643, 0.7149], ["Si", 0.4193, 0.2045, 0.9627], ["Mg", 0.0881, 0.6354, 0.5756], ["O", 0.9246, 0.5515, 0.5334], ["O", 0.5945, 0.8531, 0.5197], ["Mg", 0.0092, 0.5144, 0.7992], ["O", 0.7117, 0.7303, 0.8884], ["Mg", 0.9644, 0.3819, 0.4863], ["O", 0.7204, 0.9346, 0.3347], ["O", 0.2317, 0.3393, 0.2397], ["Mg", 0.6657, 0.8859, 0.9349], ["Si", 0.222, 0.8307, 0.1395], ["O", 0.1178, 0.3817, 0.8267], ["O", 0.6649, 0.3935, 0.1757], ["O", 0.9344, 0.0218, 0.0401], ["Mg", 0.1092, 0.7082, 0.8863], ["O", 0.7153, 0.3269, 0.9605], ["Mg", 0.4588, 0.4811, 0.941], ["O", 0.3626, 0.1072, 0.88], ["Mg", 0.9791, 0.9483, 0.5652], ["Mg", 0.4542, 0.8938, 0.603], ["O", 0.1012, 0.0974, 0.9054], ["O", 0.7666, 0.5193, 0.3586], ["Mg", 0.6002, 0.2366, 0.1509], ["Si", 0.8119, 0.6027, 0.4593], ["O", 0.3001, 0.8106, 0.2585], ["O", 0.7161, 0.6257, 0.561], ["O", 0.52, 0.1343, 0.0359], ["O", 0.4954, 0.9504, 0.2317], ["O", 0.6081, 0.6815, 0.2197], ["O", 0.0296, 0.5756, 0.9564], ["O", 0.504, 0.4605, 0.3797], ["O", 0.8279, 0.0296, 0.5374], ["Mg", 0.7298, 0.1823, 0.864], ["Mg", 0.8474, 0.6561, 0.6733], ["O", 0.455, 0.2691, 0.237], ["Mg", 0.6422, 0.6788, 0.0497], ["Mg", 0.7628, 0.866, 0.4912], ["O", 0.1917, 0.5321, 0.6761], ["O", 0.9734, 0.2531, 0.6448], ["Mg", 0.4922, 0.2862, 0.409], ["O", 0.8968, 0.195, 0.905], ["Mg", 0.9036, 0.1671, 0.1354], ["O", 0.537, 0.2994, 0.5841]]}, "structure_after_r2scan": {"lattice_angstrom": [[11.471, -0.049, -0.138], [-0.049, 11.612, 0.055], [-0.138, 0.055, 11.652]], "sites_fractional": [["Mg", 0.8346, 0.196, 0.5801], ["Mg", 0.1468, 0.5224, 0.3371], ["O", 0.0565, 0.2362, 0.0894], ["O", 0.0306, 0.9056, 0.4074], ["O", 0.3073, 0.5319, 0.8621], ["O", 0.5003, 0.0716, 0.6435], ["Si", 0.0927, 0.2018, 0.5826], ["Mg", 0.229, 0.5476, 0.0361], ["Mg", 0.0282, 0.6543, 0.1095], ["O", 0.2432, 0.7596, 0.5922], ["O", 0.4998, 0.6484, 0.9723], ["Mg", 0.2649, 0.7655, 0.4227], ["O", 0.8501, 0.833, 0.6445], ["Mg", 0.9594, 0.8408, 0.7783], ["O", 0.0093, 0.4169, 0.3321], ["O", 0.2848, 0.4827, 0.4382], ["Mg", 0.9085, 0.8619, 0.0787], ["O", 0.9455, 0.0915, 0.2903], ["Mg", 0.4726, 0.7687, 0.2701], ["O", 0.265, 0.9658, 0.1047], ["O", 0.6625, 0.0223, 0.8334], ["O", 0.76, 0.5401, 0.0185], ["O", 0.0589, 0.0936, 0.4959], ["Mg", 0.492, 0.4112, 0.6949], ["O", 0.3756, 0.9476, 0.4563], ["O", 0.8929, 0.7216, 0.181], ["O", 0.5741, 0.5042, 0.8031], ["Mg", 0.9983, 0.7609, 0.3233], ["Mg", 0.6675, 0.9913, 0.1871], ["O", 0.0852, 0.8231, 0.168], ["Si", 0.7586, 0.4089, 0.0712], ["Si", 0.954, 0.0702, 0.9088], ["Mg", 0.4866, 0.0144, 0.8128], ["O", 0.7302, 0.1479, 0.1985], ["O", 0.255, 0.7715, 0.8104], ["Mg", 0.8618, 0.6507, 0.9248], ["Si", 0.3431, 0.3296, 0.158], ["Mg", 0.724, 0.4607, 0.853], ["Mg", 0.7525, 0.7767, 0.2552], ["Si", 0.0506, 0.0364, 0.3627], ["O", 0.8369, 0.2733, 0.4342], ["O", 0.1031, 0.9172, 0.6989], ["Mg", 0.3277, 0.9836, 0.2976], ["Mg", 0.7658, 0.9839, 0.7017], ["O", 0.3645, 0.4481, 0.0876], ["Mg", 0.0454, 0.2726, 0.9258], ["Mg", 0.1681, 0.1126, 0.0778], ["Mg", 0.5778, 0.6696, 0.8218], ["O", 0.4686, 0.3169, 0.906], ["Mg", 0.3838, 0.7629, 0.932], ["O", 0.2493, 0.7396, 0.0386], ["Mg", 0.0595, 0.382, 0.1761], ["O", 0.6054, 0.1392, 0.4554], ["O", 0.877, 0.3642, 0.1349], ["Mg", 0.2909, 0.3468, 0.5474], ["O", 0.7001, 0.1895, 0.6785], ["O", 0.8406, 0.7305, 0.4071], ["O", 0.0226, 0.6883, 0.7305], ["O", 0.1752, 0.0709, 0.3036], ["O", 0.48, 0.7453, 0.704], ["O", 0.1193, 0.6725, 0.4091], ["Mg", 0.5605, 0.9747, 0.4054], ["O", 0.4228, 0.6768, 0.411], ["Mg", 0.787, 0.1098, 0.3686], ["Mg", 0.5633, 0.6877, 0.5641], ["Mg", 0.3362, 0.641, 0.6947], ["Mg", 0.8419, 0.3799, 0.3029], ["Mg", 0.4362, 0.9866, 0.0703], ["O", 0.446, 0.5465, 0.5871], ["O", 0.9074, 0.9963, 0.8017], ["Si", 0.5848, 0.1744, 0.5919], ["Mg", 0.617, 0.5228, 0.2762], ["O", 0.1313, 0.306, 0.4973], ["O", 0.4849, 0.8971, 0.942], ["O", 0.7215, 0.8654, 0.0943], ["O", 0.324, 0.9531, 0.6977], ["O", 0.3429, 0.2149, 0.4526], ["Si", 0.2262, 0.8497, 0.6965], ["Mg", 0.2156, 0.0681, 0.7908], ["O", 0.9693, 0.7889, 0.9409], ["O", 0.1333, 0.5416, 0.172], ["O", 0.2053, 0.1572, 0.6527], ["Si", 0.2373, 0.4426, 0.7747], ["Mg", 0.2043, 0.2337, 0.3586], ["Mg", 0.3374, 0.0841, 0.5604], ["Si", 0.4129, 0.5395, 0.4488], ["O", 0.3113, 0.2267, 0.0564], ["O", 0.8561, 0.537, 0.7955], ["O", 0.3277, 0.3649, 0.7086], ["Si", 0.4164, 0.2037, 0.9606], ["Mg", 0.0907, 0.6415, 0.576], ["O", 0.9286, 0.5529, 0.5349], ["O", 0.5967, 0.8513, 0.5205], ["Mg", 0.0249, 0.5239, 0.7981], ["O", 0.7161, 0.7384, 0.8898], ["Mg", 0.9706, 0.3816, 0.4897], ["O", 0.7202, 0.9354, 0.3365], ["O", 0.2283, 0.3334, 0.2334], ["Mg", 0.6628, 0.891, 0.9369], ["Si", 0.2205, 0.8325, 0.1395], ["O", 0.1267, 0.3814, 0.8346], ["O", 0.6605, 0.4001, 0.1701], ["O", 0.9259, 0.0246, 0.0375], ["Mg", 0.1169, 0.7205, 0.8922], ["O", 0.7173, 0.3281, 0.962], ["Mg", 0.4598, 0.4828, 0.9429], ["O", 0.3596, 0.1084, 0.8755], ["Mg", 0.9782, 0.9488, 0.5704], ["Mg", 0.4575, 0.8884, 0.6032], ["O", 0.0977, 0.097, 0.9065], ["O", 0.7662, 0.5174, 0.361], ["Mg", 0.5988, 0.2405, 0.1457], ["Si", 0.8128, 0.6014, 0.4603], ["O", 0.2999, 0.8105, 0.2575], ["O", 0.7187, 0.6233, 0.5611], ["O", 0.5177, 0.1338, 0.036], ["O", 0.4937, 0.9526, 0.2342], ["O", 0.6076, 0.6828, 0.2215], ["O", 0.0614, 0.5778, 0.9575], ["O", 0.5048, 0.4615, 0.3823], ["O", 0.8252, 0.0313, 0.5418], ["Mg", 0.7228, 0.1837, 0.8595], ["Mg", 0.8529, 0.6555, 0.6727], ["O", 0.4547, 0.2758, 0.2289], ["Mg", 0.6489, 0.6839, 0.0538], ["Mg", 0.7647, 0.8648, 0.4907], ["O", 0.1799, 0.5308, 0.6779], ["O", 0.9805, 0.2512, 0.6431], ["Mg", 0.4904, 0.2849, 0.4007], ["O", 0.8933, 0.1963, 0.8947], ["Mg", 0.8997, 0.1664, 0.1383], ["O", 0.5246, 0.2992, 0.5801]]}, "run_times": ["r²SCAN and HSE06 on the channel's crystal in our DFT code (8 atoms): 8 s on 16 vCPUs (Intel Xeon).", "melt, quench and vibrations of the glass with PET-MAD, 6 runs (132 atoms): 2,830 to 3,625 s each on 4 vCPUs (AMD EPYC).", "r²SCAN relaxation of the glass in our DFT code, 6 runs (132 atoms): 139 to 285 s each on 16 vCPUs (AMD EPYC, Intel Xeon).", "levels of the glass in our DFT code, once with HSE06 and twice with dielectric-dependent PBE0, 6 runs (132 atoms): 309 to 537 s each on 16 vCPUs (AMD EPYC, Intel Xeon).", "melt and quench of the insulator on the channel with PET-MAD, 10 runs (301 atoms): 630 to 2,177 s each on 16 vCPUs (AMD EPYC, Intel Xeon).", "r²SCAN relaxation of the stack in our DFT code, 10 runs (397 atoms): 172 to 303 s each on 16 vCPUs (AMD EPYC, Intel Xeon)."]}